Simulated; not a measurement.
{"fragment": "P", "formula": "P", "face": "PtSi(011)", "about": "Part of a network of reactions for the thermal atomic layer deposition of PtSi on itself. The slab was cut from the crystal at rev-vdW-DF2's lattice (a = 5.657, b = 3.626, c = 5.967 Å), and is 8.2 Å thick, with its lowest 50% of atoms held and Si outermost. In rev-vdW-DF2 it had the lowest surface energy of 37 endings of 9 low-index faces that aren't polar, each in its smallest cell, at chemical potentials midway between those of the film's equilibria with its two neighbouring solids. In rev-vdW-DF2's tests of this slab with Cl, CO and an adatom, a finer k-mesh than the energies' moved an energy of adsorption by up to 0.02 eV (1.4%), and more held layers by 0.11 eV (9.7%), where the percentages are of those energies' mean size.", "method": "Plane-wave PAW DFT. rev-vdW-DF2 made the structures and vibrations, from starts that learned potentials proposed, and r²SCAN+rVV10, optB88-vdW and RPBE are single points on those structures. optB88-vdW is close kin to rev-vdW-DF2, so their agreement shows little, and RPBE has no dispersion, so it binds large fragments too weakly. A star marks what is adsorbed. Each fragment is alone in its cell on a clean face, where a film that grows is crowded and rough. Energies are electronic, with no zero-point energy unless they say so. The slab is Pt48Si48, with its lowest 48 atoms held, in a cell of 1.58 nm² by 22.5 Å, with a dipole correction. Its k-mesh is 2×2 shifted for structures and 2×2 shifted for energies, which are extrapolated from a Gaussian smearing of 0.2 eV. Each energy had a search for lower electronic states. rev-vdW-DF2's also tested for a magnet, and the other methods have spin only where it found one. Free molecules and solids were relaxed in rev-vdW-DF2 too, in cells and meshes of their own, and each method has one cutoff for them and the slab. Atoms count as bonded within 1.22 times the sum of their covalent radii plus 0.1 Å, and hollows of different stacking aren't told apart. Wavenumbers are with the slab held still, so by the reduced mass the stretch of a bond to one of its atoms is too low, by up to about half where that atom is much the lighter.", "search": "The learned potential PET-MAD relaxed 32 starts, which were made by docking it at random sites. Another learned potential relaxed 48 more starts. DFT relaxed 4 of the proposed structures.", "known_errors": ["Against 9 binding energies of H, O and small molecules on Ru, Rh and Ir, derived from measurements, the mean absolute error was 0.33 eV (29% of the mean size) in rev-vdW-DF2, 0.49 (43%) in r²SCAN+rVV10, 0.33 (29%) in optB88-vdW and 0.29 (25%) in RPBE. In rev-vdW-DF2, all of them were too strong. RPBE's error is mostly that of NH₃ and two alkanes, which it binds too weakly or not at all. In rev-vdW-DF2, 7 differences between them of over 0.2 eV (0.61 on average) were 25% off, and 100% had the right sign. So rev-vdW-DF2 missed our pass mark (0.2 eV and 25%, with differences under 50% off and 85% right in sign). Trends between faces are barely tested. No measured case had a halogen, a precursor or a large ligand, or was on Mo or a compound.", "No measured case had B, Si, P, a bare cluster or a C–C scission, and the error in an energy of formation grows with each atom.", "A random 75 early fragments were searched again, about three times as hard and from another seed. In rev-vdW-DF2 that found a state over 0.1 eV lower (3% of a mean formation energy) in 6 of them, by at most 0.8 eV. The larger ones among them had had about 50 to 65 starts on PET-MAD, where later ones have 112."], "formation_energy_eV": {"reaction": "PH3(g) → P* + 1.5 H2(g)", "rev-vdW-DF2": -0.23, "r²SCAN+rVV10": -0.16, "optB88-vdW": -0.19, "RPBE": 0.16, "range": "0.39 eV, 211% of their mean size (0.07 eV without RPBE)", "signs": "differ, but only by RPBE's"}, "in_rev-vdW-DF2": {"bonded": "P to 2 Pt and 1 Si", "bonds_to_the_slab_Å": {"P1–Si(s)": [2.22], "P1–Pt(s)": [2.47, 2.49]}, "bader_charge_e": -0.4, "work_function_eV": {"clean": 5.07, "with_it": 5.08}, "d_band_centre_of_the_bonded_atoms_when_clean_eV": -3.4, "largest_move_of_a_slab_atom_Å": 0.24, "wavenumbers_cm-1": "192 208 347", "poses_and_their_eV_above_it_on_the_structures_mesh": [["P to 2 Pt and 1 Si", 0.0], ["P to 1 Pt and 2 Si", 0.02], ["P to 2 Pt and 2 Si", 0.04]], "structure_Å": "P1 0.00 0.00 1.04; Pt(s) -0.67 -1.13 -1.08; Pt(s) 0.83 1.35 -0.85; Si(s) 1.78 -0.97 0.13"}, "run_times": ["a search for a fragment's poses with the learned potential PET-MAD (97 atoms): 46 s on 16 vCPUs (AMD EPYC).", "relaxations with a learned potential, and not DFT (97 atoms): 3 s on one shared H100.", "rev-vdW-DF2 relaxation of a slab, 5 runs (96 to 97 atoms): 43 to 141 s each on 16 vCPUs (AMD EPYC, Intel Xeon).", "rev-vdW-DF2 single point on a slab, with a search for lower electronic states, 4 runs (96 to 97 atoms): 43 to 1,539 s each on 16 vCPUs (AMD EPYC, Intel Xeon).", "r²SCAN+rVV10 single point on a slab, with a search for lower electronic states, 2 runs (96 to 97 atoms): 204 to 247 s each on 16 vCPUs (AMD EPYC, Intel Xeon).", "optB88-vdW single point on a slab, with a search for lower electronic states, 2 runs (96 to 97 atoms): 31 to 54 s each on 16 vCPUs (AMD EPYC).", "RPBE single point on a slab, with a search for lower electronic states, 2 runs (96 to 97 atoms): 30 to 36 s each on 16 vCPUs (AMD EPYC).", "rev-vdW-DF2 force constants of an adsorbate by finite differences in the DFT code (97 atoms): 96 s on 16 vCPUs (AMD EPYC)."]}